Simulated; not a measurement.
{"material": "amorphous Zr₅₄Al₄₆ oxynitride with 45% N", "family": "amorphous high-κ oxides", "design": {"base": "Zr", "second": "Al", "second_percent": 46, "third": null, "third_percent": 0, "fourth": null, "fourth_percent": 0, "nitrogen": 45}, "nominal_atomic_percent": {"Al": 18.81, "N": 26.59, "O": 32.5, "Zr": 22.09}, "method": "One cell of this glass, which learned potentials quenched from the melt and DFT then relaxed. One cell's values scatter about the glass's. Springs kept the hot anions from pairing. So fast a quench leaves more disorder than a real glass has, and the composition may really crystallise or unmix. VASP then calculated the cells in r²SCAN+rVV10 at one k-point, without spin. A cell counts as relaxed if no force is over 0.15 eV/Å. A learned potential proposes how the ions follow a strain or a field, and directions in which it slides are pinned. That can leave one cell's modulus a fifth too high. The moduli are Voigt's averages, an upper bound. Neighbours are counted within 1.32 times the cation's usual distance to its three nearest anions, and their means are over the cations. The mean bond length averages each kind of bond's median. The formation energy is from the elements' crystals and molecules, whose runs had their own cutoff and k-meshes, with no correction. The electrons' responses are plain r²SCAN's. The spectrum is of independent electrons on a finer mesh, with the empty bands raised by HSE06's shift. Tauc's line is fitted where α is 30,000 to 200,000 per cm, and no gap is given where it ends well below the cells' lowest transitions. The index is at 633 nm, from ε∞ in a finite field, with that spectrum's dispersion.", "check_against_measurements": {"summary": "Against measurements on dense films and bulk glasses of oxides and oxynitrides, this method's mean error, and its root-mean-square error in a change, were: density 1% low and 5% (45 cases); Young's modulus 18% low and 21% (29 cases); index 1% high and 3% (34 cases); dielectric constant κ 3% low and 37% (76 cases); Tauc gap 13% low and 23% (31 cases, and 1 with no value). Over amorphous materials of all sorts, they were 1% high and 2% for 50 bond lengths, and 1% high and 13% for 53 coordination numbers. No formation energy or thermal conductivity was compared.", "properties": {"density": {"bar": "met", "least_change_taken_as_resolved": "12%"}, "Young's modulus": {"bar": "missed, with an error in a change of 21% (23% among films), against a bar of 11% and 64% for predicting no change", "least_change_taken_as_resolved": "26%"}, "refractive index": {"bar": "missed, with an error in a change of 4.1% among films, against a bar of 3.5% and 19% for predicting no change", "least_change_taken_as_resolved": "7%"}, "dielectric constant κ": {"bar": "missed, with an error in a change of 37% (45% among films), against a bar of 15% and 90% for predicting no change", "least_change_taken_as_resolved": "57%"}, "Tauc gap": {"bar": "missed, with an error in a change of 23%, against a bar of 9% and 39% for predicting no change", "least_change_taken_as_resolved": "26%"}, "mean bond length": {"bar": "missed, with an error in a change of 2.7% among films, against a bar of 2% and 22% for predicting no change", "least_change_taken_as_resolved": "4%"}, "mean coordination number": {"bar": "missed, with an error in a change of 13% (15% among films), against a bar of 10% and 69% for predicting no change", "least_change_taken_as_resolved": "17%"}}}, "known_limit": "In the comparison with measurements, five of nine films with much La or Zr had a calculated κ of 1.6 to 1.8 times the measured one, though two of LaLuO₃ had a third too little. So a rise in κ that comes from adding either may not be real.", "atoms_in_the_cell": {"Al": 19, "N": 25, "O": 33, "Zr": 21}, "density_g_per_cm3": 4.561, "youngs_modulus_gpa": 152.233, "mean_coordination": 5.1, "mean_bond_length_angstrom": 2.023, "formation_energy_ev_per_atom": -2.548, "bulk_modulus_gpa": 115.602, "shear_modulus_gpa": 59.442, "failures": [], "structure_from_the_learned_potential": {"cubic_cell_side_angstrom": 10.656, "positions_angstrom": {"Al": [[5.185, 2.364, 7.872], [8.347, 5.836, 4.628], [7.936, 9.23, 1.256], [5.898, 0.365, 6.441], [2.765, 8.5, 4.05], [5.284, 10.07, 3.516], [3.404, 6.05, 6.038], [0.538, 6.613, 9.491], [9.882, 3.746, 2.999], [0.475, 2.049, 8.493], [5.185, 4.263, 10.457], [1.93, 8.514, 7.258], [1.938, 7.335, 1.882], [7.461, 8.795, 4.262], [5.345, 7.74, 1.748], [9.34, 6.464, 1.364], [1.508, 3.396, 5.508], [6.187, 5.31, 7.683], [6.874, 7.262, 9.862]], "N": [[6.561, 8.893, 2.532], [1.856, 5.531, 2.474], [0.793, 0.506, 4.163], [6.049, 9.684, 5.16], [0.4, 2.952, 1.79], [0.985, 0.196, 1.284], [2.428, 7.576, 5.651], [7.513, 7.313, 5.33], [7.265, 7.063, 8.034], [3.21, 8.643, 8.631], [4.678, 6.5, 7.247], [10.492, 5.535, 0.249], [2.882, 2.512, 4.556], [1.052, 8.068, 3.336], [5.163, 7.802, 10.541], [9.053, 5.487, 2.898], [4.555, 0.405, 0.045], [3.687, 7.656, 2.589], [9.024, 1.884, 5.258], [8.963, 9.879, 4.382], [5.459, 3.804, 6.826], [8.466, 2.619, 2.375], [6.693, 3.619, 0.511], [7.295, 4.31, 4.686], [4.232, 1.043, 6.999]], "O": [[5.18, 3.65, 2.857], [1.343, 10.035, 6.574], [5.926, 0.89, 2.737], [1.182, 2.197, 6.77], [8.763, 0.024, 1.933], [5.883, 6.083, 2.132], [1.402, 7.815, 0.262], [3.74, 5.057, 0.466], [9.658, 1.176, 7.835], [6.832, 1.486, 7.702], [8.955, 9.422, 7.22], [9.875, 6.287, 5.56], [9.346, 8.203, 1.625], [0.268, 3.999, 4.411], [7.595, 1.034, 10.469], [7.489, 8.989, 10.185], [1.621, 3.097, 9.523], [7.942, 6.225, 0.207], [1.957, 5.02, 5.998], [6.204, 9.743, 7.86], [4.63, 2.841, 9.492], [9.763, 10.4, 10.051], [4.202, 5.304, 4.648], [9.756, 2.812, 9.785], [5.68, 5.51, 9.381], [7.801, 4.33, 7.946], [3.532, 10.146, 4.06], [0.494, 8.075, 8.347], [9.824, 5.934, 8.48], [1.553, 0.634, 9.091], [6.339, 1.725, 5.169], [2.044, 5.761, 9.25], [3.027, 2.562, 1.263]], "Zr": [[3.805, 6.665, 9.25], [9.117, 7.386, 7.173], [8.174, 0.007, 8.721], [6.02, 7.984, 6.618], [9.658, 1.56, 0.825], [1.538, 4.379, 0.563], [8.793, 4.611, 9.709], [7.924, 1.116, 3.738], [3.003, 1.671, 10.171], [3.96, 5.385, 2.639], [10.524, 9.719, 2.929], [1.74, 1.695, 2.726], [4.862, 9.542, 9.45], [2.636, 0.746, 5.735], [4.901, 3.284, 4.888], [10.076, 0.254, 5.904], [0.924, 9.697, 10.154], [7.694, 3.049, 6.279], [6.065, 1.656, 0.858], [0.915, 6.139, 4.443], [7.097, 4.411, 2.43]]}}, "structure_relaxed_by_dft": {"cubic_cell_side_angstrom": 10.638, "positions_angstrom": {"Al": [[5.168, 2.365, 7.871], [8.345, 5.817, 4.62], [7.931, 9.23, 1.241], [5.89, 0.366, 6.421], [2.754, 8.485, 4.048], [5.272, 10.047, 3.501], [3.398, 6.042, 6.03], [0.525, 6.594, 9.477], [9.856, 3.728, 3.005], [0.479, 2.039, 8.472], [5.183, 4.267, 10.432], [1.91, 8.497, 7.246], [1.94, 7.318, 1.88], [7.457, 8.768, 4.243], [5.335, 7.739, 1.742], [9.322, 6.46, 1.361], [1.5, 3.39, 5.507], [6.182, 5.315, 7.664], [6.85, 7.238, 9.844]], "N": [[6.556, 8.891, 2.522], [1.86, 5.514, 2.466], [0.789, 0.503, 4.15], [6.051, 9.669, 5.141], [0.393, 2.95, 1.792], [1.012, 0.205, 1.268], [2.407, 7.556, 5.644], [7.507, 7.289, 5.317], [7.244, 7.057, 8.018], [3.184, 8.64, 8.627], [4.673, 6.503, 7.232], [10.454, 5.509, 0.248], [2.879, 2.511, 4.556], [1.055, 8.044, 3.333], [5.141, 7.794, 10.516], [9.048, 5.48, 2.898], [4.533, 0.392, 0.057], [3.682, 7.65, 2.584], [9.006, 1.869, 5.241], [8.961, 9.848, 4.375], [5.446, 3.809, 6.829], [8.444, 2.612, 2.361], [6.705, 3.623, 0.494], [7.292, 4.292, 4.677], [4.228, 1.04, 6.987]], "O": [[5.184, 3.64, 2.856], [1.335, 10.016, 6.562], [5.899, 0.89, 2.736], [1.175, 2.189, 6.76], [8.761, 0.032, 1.925], [5.874, 6.086, 2.125], [1.388, 7.778, 0.264], [3.74, 5.063, 0.458], [9.644, 1.173, 7.827], [6.816, 1.492, 7.69], [8.929, 9.404, 7.206], [9.862, 6.273, 5.552], [9.333, 8.195, 1.618], [0.262, 3.986, 4.41], [7.56, 1.014, 10.461], [7.469, 8.97, 10.163], [1.617, 3.084, 9.507], [7.925, 6.222, 0.215], [1.961, 5.004, 5.997], [6.199, 9.729, 7.83], [4.622, 2.833, 9.495], [9.748, 10.373, 10.035], [4.2, 5.296, 4.642], [9.728, 2.8, 9.762], [5.689, 5.518, 9.367], [7.801, 4.344, 7.909], [3.529, 10.121, 4.078], [0.475, 8.059, 8.335], [9.798, 5.924, 8.468], [1.553, 0.624, 9.063], [6.333, 1.721, 5.162], [2.032, 5.747, 9.222], [3.027, 2.599, 1.27]], "Zr": [[3.788, 6.656, 9.232], [9.103, 7.371, 7.163], [8.157, 0.009, 8.709], [6.02, 7.976, 6.587], [9.652, 1.556, 0.817], [1.535, 4.375, 0.561], [8.755, 4.596, 9.702], [7.907, 1.096, 3.725], [2.979, 1.658, 10.175], [3.96, 5.374, 2.627], [10.522, 9.697, 2.926], [1.75, 1.7, 2.715], [4.853, 9.53, 9.425], [2.643, 0.74, 5.732], [4.893, 3.282, 4.895], [10.058, 0.244, 5.899], [0.931, 9.671, 10.13], [7.688, 3.04, 6.272], [6.042, 1.665, 0.86], [0.911, 6.122, 4.441], [7.093, 4.413, 2.426]]}}, "run_times": ["melt and quench on the learned potential PET-MAD-S 1.6 (with VASP's single points, to correct its pressure), 6 runs (98 to 100 atoms): 5,174 to 11,827 s each on 4 vCPUs (AMD EPYC).", "r²SCAN+rVV10 relaxation in VASP, 6 runs (98 to 100 atoms): 191 to 494 s each on 16 vCPUs (AMD EPYC, Intel Xeon).", "r²SCAN response to a field in VASP, 4 runs (98 to 100 atoms): 966 to 1,934 s each on 16 vCPUs (AMD EPYC).", "r²SCAN+rVV10 force constants in VASP, 4 runs (98 to 100 atoms): 424 to 688 s each on 16 vCPUs (AMD EPYC).", "r²SCAN+rVV10 elastic constants in VASP, 6 runs (98 to 100 atoms): 698 to 1,041 s each on 16 vCPUs (AMD EPYC).", "HSE06 levels in VASP, 4 runs (98 to 100 atoms): 141 to 228 s each on 16 vCPUs (AMD EPYC, Intel Xeon).", "r²SCAN optical spectrum in VASP, 4 runs (98 to 100 atoms): 498 to 698 s each on 16 vCPUs (AMD EPYC, Intel Xeon)."]}